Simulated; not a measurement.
{"formula": "InBr3", "space_group": "C2/m", "property": "relaxed structure and ground state", "method": {"name": "revPBE", "program": "dft", "in_general": "The crystal is relaxed with density functional theory in a plane-wave PAW code, using revPBE, a GGA functional, with spin. DFT starts from a learned potential's guess (PET-MAD or PET-OMat) where that lies near the starting structure, and from the starting structure too where the guess goes far. A few collinear magnetic orders are tried wherever a moment survives, and the relaxation keeps the starting symmetry unless such an order lowers it. All this is at 0 K, for perfectly ordered crystals, without zero-point energy, spin–orbit coupling, a Hubbard U or long-range dispersion forces."}, "caution": "Some of these results are doubtful; see the notes after them.", "structure": {"cell": {"a": 7.06, "b": 12.228, "c": 8.946, "beta": 103.51}, "sites": [["In", "4g", 0, 0.1667, 0], ["Br", "4i", 0.1895, 0, 0.1821], ["Br", "8j", 0.2639, 0.1822, 0.818]], "relaxed_in": "revPBE", "starting_structure": "a measured one from the Crystallography Open Database", "before_relaxation": {"space_group": "C2/m", "cell": {"a": 6.646, "b": 11.641, "c": 6.633, "beta": 108.99}, "sites": [["In", "4g", 0, 0.1666, 0], ["Br", "4i", 0.2309, 0, 0.2462], ["Br", "8j", 0.2466, 0.1746, 0.7579]]}}, "values": {"volume_Å3_per_atom": 46.93, "density_g_per_cm3": 3.14, "formation_energy_eV_per_atom": -0.842, "band_gap_eV": 2.72, "least_direct_gap_eV": 2.76, "magnetic_order": "none"}, "measured": ["Measured at an unlisted temperature: a = 6.646 Å, b = 11.641 Å, c = 6.633 Å and β = 108.99° (Staffel and Meyer, Zeitschrift für anorganische und allgemeine Chemie 563, 27, 1988; COD 1539511). The relaxed volume is 54.8% larger. In the measured cell, the relaxed fractional coordinates put the farthest atom 0.42 Å from its measured place. One In atom's 6 nearest Br in the measured crystal lie at a mean of 2.66 Å, and in the relaxed one the same atoms lie at a mean of 2.75 Å. Either the calculation or the measurement may be at fault, since published coordinates are often much less sure than the cell."], "notes_on_the_results": {"notes": ["Relaxed InBr₃: space group C2/m, 8 atoms in the primitive cell, 46.93 Å³ per atom, 3.14 g/cm³", "Neighbours: In has 6 Br at 2.75 Å [InBr₆ octahedron, angles 84 to 96°]. Br1 has 2 In at 2.75 Å (96° apart). Br2 has 2 In at 2.75 Å (96° apart).", "The strongest bonds, judged by their lengths, form layers, and the shortest contact between those is Br–Br at 5.88 Å.", "DFT ends in this structure from a learned potential's guess, which lay near the starting structure.", "Formation energy: −0.842 eV per atom, from tetragonal In (space group I4/mmm) and solid Br₂ (space group Cmce).", "Magnetism: no moments survive from a start with parallel spins.", "Band gap (revPBE): 2.72 eV, indirect, from a point near k = (0.17, 1, −0.17) to Γ. The least direct gap is 2.76 eV, at Γ. Here k is in the reciprocal axes of the conventional cell."], "on_the_method": {"caveats": ["Its layers, chains or molecules are all but unbound in this functional, so its volume probably depends on where the relaxation stopped."]}}, "run_times": {"this_calculation": ["revPBE single point (8 atoms, 32 k-points, spin-polarised): 11 s on 4 vCPUs (AMD EPYC).", "revPBE relaxation, 2 runs (8 atoms): 10 s (30 k-points, 2 steps) and 40 s (32 k-points, 16 steps) on 4 vCPUs (AMD EPYC).", "revPBE relaxation (8 atoms, 96 k-points, 2 steps): 3 s on 16 vCPUs (AMD EPYC).", "revPBE single point with band energies, 3 runs (8 atoms, 30 k-points): from 13 s (bands at 63 k-points) to 28 s (bands at 59 k-points) on 4 vCPUs (AMD EPYC), summing to 55 s.", "Together these used 8.5 vCPU-minutes."]}}